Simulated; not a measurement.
{"formula": "Cu2GeS3", "space_group": "P31m", "property": "relaxed structure and formation energy", "method": {"name": "r²SCAN", "program": "dft", "known_error": "On compounds other than oxides and halides in our tests, it missed measured formation enthalpies by 0.06 eV per atom and volumes by 1.6% on average. Its competing phases and elements may have used any of our builds. Put on one zero, their energies agreed within 0.13 meV per atom in nine of ten, but about one magnetic run in fifty ended in another state."}, "notes": ["A learned potential took the relaxation's first steps, and DFT finished it. No distortion of lower symmetry was looked for, except any that an order of spins or orbitals brings, so the crystal may be unstable against one.", "The hull is built from a list of measured and predicted phases of these elements, in the same method. Most of those were relaxed by a learned potential and then loosely by DFT, which in a few left the potential's cell as it was.", "In our tests the cohesive energies of 22 transition metals missed by 0.4 eV per atom on average, and a compound carries its elements' errors in proportion.", "The states at the Fermi level are averaged over about 0.1 eV.", "A label such as Cu1 counts that element's sites, in the structure's order.", "The formation energy is relative to fcc Cu, diamond Ge and orthorhombic S₈."], "structure": {"cell": {"a": 6.454, "c": 6.15}, "sites": [["Cu", "1a", 0, 0, 0], ["Cu", "3c", 0.3291, 0, 0.4751], ["Ge", "2b", "1/3", "2/3", 0.0037], ["S", "1a", 0, 0, 0.3648], ["S", "2b", "1/3", "2/3", 0.3609], ["S", "3c", 0.3343, 0, 0.8456]], "relaxed_in": "r²SCAN", "before_relaxation": {"source": "a calculated one from the Open Quantum Materials Database", "space_group": "P31m", "cell": {"a": 6.515, "c": 6.199}, "sites": [["Cu", "1a", 0, 0, 0], ["Cu", "3c", 0.3289, 0, 0.4709], ["Ge", "2b", "1/3", "2/3", 0.0019], ["S", "1a", 0, 0, 0.3646], ["S", "2b", "1/3", "2/3", 0.3639], ["S", "3c", 0.3308, 0, 0.8444]]}}, "values": {"formation_energy_eV_per_atom": -0.305, "energy_above_hull_meV_per_atom": 114, "cohesive_energy_eV_per_atom": 3.73, "band_gap_eV": 0.0, "states_at_fermi_level_per_eV_per_atom": 0.31, "unenhanced_sommerfeld_coefficient_mJ_per_K2_per_mol_of_atoms": 0.73, "density_g_per_cm3": 4.43, "volume_Å3_per_atom": 18.49, "magnetic_order": "none", "dimensions_of_bonding": 3, "is_polar": true, "nearest_neighbours_Å": {"Ge–S": 2.2, "Cu–S": 2.23}, "neighbours": {"Cu1": "4 S (1 at 2.24 and 3 at 2.36 Å) [CuS₄ tetrahedron, angles 105 to 114°]", "Cu2": "4 S (1 at 2.23 and 3 at 2.28 Å) [CuS₄ tetrahedron]", "Ge": "4 S (1 at 2.20 and 3 at 2.36 Å) [GeS₄ tetrahedron, angles 104 to 114°]", "S1": "4 Cu (3 at 2.23 and 1 at 2.24 Å)", "S2": "1 Ge at 2.20 Å and 3 Cu at 2.28 Å", "S3": "2 Cu at 2.28 and 2.36 Å and 2 Ge at 2.36 Å"}, "shortest_distances_of_other_pairs_Å": {"Cu–Cu": 3.61, "Cu–Ge": 3.62, "Ge–Ge": 3.73}, "lowest_mixture_of_other_formulas": [{"formula": "Cu5Ge2S7", "space_group": "C2", "share_of_atoms": 0.933, "formation_energy_eV_per_atom": -0.427, "structure_is_by_analogy": true}, {"formula": "GeS2", "space_group": "P2_1/c", "share_of_atoms": 0.05, "formation_energy_eV_per_atom": -0.402, "structure_is_from": "the Materials Project"}, {"formula": "Ge", "share_of_atoms": 0.017}], "energy_above_that_mixture_meV_per_atom": 114}, "measured": ["Measured on Cu2GeS3 (Cc): band gap 1.65 eV (powder, 295 K, quantum-efficiency edge).", "Measured on Cu2GeS3 (Cc): band gap 1.59 eV (exciton photoluminescence).", "Measured on Cu2GeS3 (β, cubic, F-43m): density 4.45 g/cm³ (experimental).", "Measured on Cu2GeS3 (low-temperature): density 4.46 g/cm³.", "Measured on Cu2GeS3 (ZnS type): density 4.36 g/cm³ (directly measured, not X-ray).", "Measured on Cu2GeS3 (Cc): formation enthalpy -213.7 kJ/mol (298 K, EMF with Cu4RbCl3I2 solid electrolyte).", "Measured on Cu2GeS3 (Cc): formation enthalpy -226 kJ/mol (298 K, EMF)."], "notes_on_the_results": {"notes": ["Through its 4 S, Cu1 shares corners with 6 Cu (Cu–S–Cu 108 to 113°) and 6 Ge. Through its 4 S, Cu2 shares corners with 8 Cu (Cu–S–Cu 108 to 113°) and 4 Ge. Through its 4 S, Ge shares corners with 9 Cu and 3 Ge (Ge–S–Ge 104°).", "Another structure of this formula, one from the Materials Project in space group Cc, lies 105 meV per atom below the crystal. That structure has a formation energy of −0.410 eV per atom and 18.3 Å³ per atom, and is listed with 12 atoms in its primitive cell. On its own mesh of k-points, that structure's gap is 0.4 eV in r²SCAN (a full calculation, which looks between those k-points, may find it up to 1 eV narrower, or closed). The Materials Project or the COD lists a sample in that space group.", "No lower state came from starting with parallel spins."]}, "run_times": {"relaxation_and_ground_state": ["The learned potential PET-MAD, first guess at the structure, which DFT may not use (12 atoms): 15 s on 4 vCPUs (AMD EPYC).", "r²SCAN single point, 5 runs (12 atoms): from 14 s (150 k-points, light settings) to 34 s (8×8×8 k-mesh) on 4 vCPUs (AMD EPYC), summing to 1.8 min.", "r²SCAN relaxation (12 atoms, 6×6×6 k-mesh, 4 steps): 11 s on 16 vCPUs (AMD EPYC).", "r²SCAN single point with band energies (12 atoms, 252 k-points, bands at 135 k-points): 17 s on 16 vCPUs (AMD EPYC).", "Together these used 16 vCPU-minutes."]}}